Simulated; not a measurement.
{"property": "capture of carriers at a defect's level", "host": "monoclinic HfO₂", "formula": "HfO2", "space_group": "P2_1/c", "defect": "Lu on a site of Hf next to Nb on a site of Hf", "symbol": "Lu_Hf–Nb_Hf", "level": "(+1/0)", "series": ["Capture at the levels of Lu_Hf–Nb_Hf in monoclinic HfO₂", "Capture at the (+1/0) level of Lu_Hf in monoclinic HfO₂, alone and with a neighbouring defect", "Capture at the (+1/0) level of Nb_Hf in monoclinic HfO₂, alone and with a neighbouring defect"], "method": "Every value is calculated by DFT, and not measured, in our plane-wave PAW DFT code. Each is under its method's name: the screened hybrid HSE06; DD-r²SCAN, which is r²SCAN with a share of 1/ε∞ = 0.22 of unscreened exact exchange; the middle-range hybrid HISS; or plain r²SCAN, whose gap is too narrow. The cell has 144 sites, on r²SCAN's lattice, with one mean-value k-point and smooth cutoffs centred on 510 eV (HSE06 and HISS) and 540 eV (DD-r²SCAN and r²SCAN). Each charge's start came from a search of many sites, shapes and spins in r²SCAN and HSE06, on an earlier build. HSE06 relaxed those starts. To find two states that a downhill path joins, one charge's structure is then given the other charge and relaxed. Each method relaxed both states at those spins, and followed each along the line through the minima, with closed shells kept unpolarised. Lower electronic states were searched for at both minima's structures, and not at the other points. The points take a looser SCF tolerance than the default, which moved a test's energy by under 0.2 meV. Where the carrier leaves its orbital on the defect, the difference of the two curves is extended as a straight line. Levels have Kumagai and Oba's correction (Phys. Rev. B 89, 195205), and count from that method's own band edges. The ions beyond the cell are added, as a second vibration that a point charge displaces, to the relaxation energies, Huang–Rhys factors, light, barriers and cross-sections. Cross-sections follow Alkauskas, Yan and Van de Walle (Phys. Rev. B 90, 075202), on each method's anharmonic curves. All take HSE06's electron–phonon coupling with the bands within 26 meV of the edge, uncorrected for the cell's charge, and a point charge's Sommerfeld factor at HSE06's harmonic mean mass. That analysis is by our own code. There is no spin–orbit coupling, dispersion term, vibrational entropy or narrowing of the gap by vibrations.", "lab_check": {"result": "This kind missed most of the marks that were set before it was compared with measurements. Only its levels passed. The figures are HSE06's, mostly for Si, Ge and GaN, and no gate oxide or silicon nitride was checked.", "levels": "Passed in HSE06 and DD-r²SCAN, and missed in the other two. 55 of 57 were found, and missed by 0.13 eV on average (10% of the gap), and by up to 0.67. DD-r²SCAN's missed by 0.13, HISS's by 0.18 and r²SCAN's by 0.28. Differences within a host missed by 0.14 eV, which is 90% of their mean size, though those over 0.2 eV had the right sign in 93% of pairs. The only three in oxides (Ga₂O₃ and ZnO) were all about 0.4 eV too shallow (34 to 71% of their depth). HSE06's gaps of GaN and AlN are 8% too narrow, and the other hybrids' 5 to 16% too wide. Oxides' gaps may be further off.", "relaxation_energies": "Missed. 20 were too large by 0.17 eV on average (53% of the measured mean), as an offset and not a factor, and the other hybrids' were larger still. In GaN about 0.07 eV of that comes from how the measured ones are defined. Changes within a host were good to 28%, and those over 0.1 eV had the right sign in 96% of pairs. Ten phonon energies were 37% too low, largely as they leave out the ions beyond the cell.", "light": "Missed. All 16 energies were too low, by 0.45 eV on average (17%; DD-r²SCAN's missed by 12% and HISS's by 11%) and by up to 1.3 in ZnO, though changes over 0.2 eV within a host all had the right sign. Ten widths in GaN were within 11% on average, but their order was unreliable.", "cross_sections": "Missed badly. 30 of 44 got a value. The 16 that release under three times their relaxation energy were off by a median factor of 10, and by up to 10⁵. The other 14 were off by a median factor of about 6,000, and by up to 10¹⁰ or more, nearly all too low, as were all 7 at attractive centres.", "barriers": "Missed. The cross-sections' own had a value for only 11, which missed by 0.02 eV on average, or as much as their size. Of the 16 classical barriers on the curves, 8 were under 0.1 eV, and the rest were 0.12 to 2.3 eV. So a high barrier or a small cross-section here doesn't show that the real capture is slow."}, "known_error": "A random sample, of 69 levels of 25 defects, was repeated in HSE06 in a cell about twice as large, at one k-point. In gaps over 2 eV the levels moved by 0.3% of the gap on average, the relaxation energies by 1.5% of their mean and the barriers by 5% of theirs. In narrower gaps those were 1.3%, 7% and 27%, the last mostly in a few cases. Cross-sections typically moved under twofold, but at worst by over 10⁵ (in Ge). By the later, fuller set of those repeats, about one in nine distances between the minima, and one in seven Huang–Rhys factors, moved by 10% or more. Searching 26 crossings in all coordinates changed their barriers by about 20% of their mean, and lowered 5 by over 0.1 eV. In a small cell, VASP's HSE06 repeated 172 sums of the two relaxation energies to 0.3% of their mean in the wider gaps, and to 0.5% in the narrower. In one more it ended in another electronic state, and was 55% higher. A barrier that rests on an extended curve is rough. Searching 61 defects again, with three times the random moves, found a lower state at 7 of their 183 stable charges (4%).", "definitions": "Q is the mass-weighted distance along the straight line from the higher charge's minimum (x = 0) to the lower's (x = 1). A charge's relaxation energy is its energy at the other's structure above its own minimum. Its phonon energy is from the cell's curvature along Q about that minimum, and its Huang–Rhys factor counts the phonons in its relaxation. A barrier on the curves is the least classical energy at which the two states meet, with the carrier at its band's edge. Tunnelling or a crossing off the line can make a real activation energy far lower, and a repulsive centre's field adds to it. Marcus's is (released − λ)²/4λ, for the mean relaxation energy λ, where the two are within twofold. A capture is inverted if it releases more than the final charge's relaxation energy. Light's energies are vertical ones, between the level and that band's edge. They're given where they lie in the gap and both charges keep the carrier on the defect, and don't show that it glows. A width is at half height, for a Gaussian. It takes one vibration along the line for all those in the cell, and so is narrower than they would give wherever soft and stiff ones both take part. A cross-section is for direct capture by many phonons alone, into one final structure, and is the coefficient over √(3kT/m), with the density-of-states mass. It leaves out capture through excited or hydrogen-like states, other vibrations, Auger capture and light, so a real one can be far larger. The carrier is taken to be in its band, though many oxides trap holes by themselves. A host's atom between the sites, with an empty site beside it, has sometimes just swung aside by about 1 Å, with its bonds whole. A small v is a vacancy.", "notes_with_values_in_HSE06_unless_they_name_another_method": ["In this host HSE06 traps a hole with no defect, about 0.11 eV from its band's edge. So a defect binds one only by as much as its level is deeper than that.", "Some of these results are doubtful; see the notes after them."], "band_gap_eV": {"HSE06": 5.72, "DD-r²SCAN": 6.58, "HISS": 6.58, "r²SCAN": 4.59}, "level_above_valence_band_eV": {"HSE06": 0.3, "DD-r²SCAN": 0.77, "HISS": 0.81}, "distance_between_the_minima_u½Å": {"HSE06": 3.35, "DD-r²SCAN": 3.55, "HISS": 3.69}, "longest_move_of_an_atom_Å": {"HSE06": 0.16, "DD-r²SCAN": 0.17, "HISS": 0.18}, "part_of_each_relaxation_energy_from_ions_beyond_the_cell_eV": 0.28, "states": [{"charge": 1, "net_spin_μB": 1, "structure_in_HSE06": "One Nb lies on a 7-fold site of Hf, with 7 O at 1.89 to 2.24 Å. One Lu lies on a 7-fold site of Hf, with 7 O at 2.14 to 2.33 Å. Those two atoms are 3.95 Å apart.", "relaxation_is_a_rough_one_from_an_extended_curve_in": "HSE06, DD-r²SCAN and HISS", "relaxation_energy_eV": {"HSE06": 0.98, "DD-r²SCAN": 1.21, "HISS": 1.33}, "phonon_energy_meV": {"HSE06": 24, "DD-r²SCAN": 25, "HISS": 26}, "Huang_Rhys_factor": {"HSE06": 32.0, "DD-r²SCAN": 40.0, "HISS": 44.0}}, {"charge": 0, "net_spin_μB": 0, "structure_in_HSE06": "One Nb lies on a 7-fold site of Hf, with 7 O at 1.88 to 2.25 Å. One Lu lies on a 7-fold site of Hf, with 7 O at 2.13 to 2.30 Å. Those two atoms are 3.94 Å apart.", "relaxation_energy_eV": {"HSE06": 1.26, "DD-r²SCAN": 1.37, "HISS": 1.47}, "phonon_energy_meV": {"HSE06": 28, "DD-r²SCAN": 28, "HISS": 28}, "Huang_Rhys_factor": {"HSE06": 39.0, "DD-r²SCAN": 42.0, "HISS": 46.0}}], "electron_capture": {"reaction": "Lu_Hf–Nb_Hf(+1) + e⁻ → Lu_Hf–Nb_Hf(0)", "centre": "attractive", "energy_released_eV": {"HSE06": 5.42, "DD-r²SCAN": 5.81, "HISS": 5.76}, "barrier_on_the_curves_eV": {"HSE06": "over 2.5", "DD-r²SCAN": "over 2.5", "HISS": "over 2.5"}, "Marcus's_barrier_eV": {"HSE06": "over 2.5", "DD-r²SCAN": "over 2.5", "HISS": "over 2.5"}, "emitted_light_eV": {"HSE06": 4.16, "DD-r²SCAN": 4.44, "HISS": 4.3}, "its_width_at_0_K_eV": {"HSE06": 0.53, "DD-r²SCAN": 0.54, "HISS": 0.55}, "doubts_on_the_cross_section": "In HSE06 the capture releases over three times its relaxation energy, where one vibration gives far too little, and other routes usually take over. An attractive centre often captures much faster through its hydrogen-like states.", "direct_multiphonon_cross_section_at_300_K_cm²": {"HSE06": "under 1e-24", "DD-r²SCAN": "under 1e-24", "HISS": "under 1e-24"}, "in_HSE06": {"coupling_eV_per_u½Å": 0.0056, "coupling_taken_at": "Lu_Hf–Nb_Hf(+1)", "Sommerfeld_factor_at_300_K": 10.0}}, "hole_capture": {"reaction": "Lu_Hf–Nb_Hf(0) + h⁺ → Lu_Hf–Nb_Hf(+1)", "centre": "neutral", "energy_released_eV": {"HSE06": 0.3, "DD-r²SCAN": 0.77, "HISS": 0.81}, "barrier_rests_on_an_extended_curve_in": "HSE06, DD-r²SCAN and HISS", "barrier_on_the_curves_eV": {"DD-r²SCAN": 0.04, "HISS": 0.06}, "Marcus's_barrier_eV": {"HSE06": 0.15, "DD-r²SCAN": 0.05, "HISS": 0.06}, "absorbed_light_that_frees_the_carrier_eV": {"HSE06": 1.56, "DD-r²SCAN": 2.14, "HISS": 2.28}, "doubts_on_the_cross_section": "A value over 1.4e-14 cm² passes what s-wave scattering allows at 300 K, so it only shows that the capture is very fast.", "direct_multiphonon_cross_section_at_300_K_cm²": {"HSE06": 1.1e-15, "DD-r²SCAN": 3.5e-14, "HISS": 2.2e-14}, "its_range_among_the_hybrids_in_decades": 1.5, "in_HSE06": {"coupling_eV_per_u½Å": 0.063, "coupling_taken_at": "Lu_Hf–Nb_Hf(+1)", "Sommerfeld_factor_at_300_K": 1.0, "coefficient_at_300_K_cm³_per_s": 7.2e-09, "cross_section_cm²": {"150 K": 1.5e-16, "450 K": 2.7e-15}, "its_activation_energy_near_300_K_eV": 0.07}}, "agreement_between_methods": {"the_level_lies": {"in the gap's lower half": "HSE06, DD-r²SCAN and HISS"}, "the_lower_barrier_on_the_curves_is": {"the hole's": "HSE06, DD-r²SCAN and HISS"}, "the_electron's_capture_is": {"inverted": "HSE06, DD-r²SCAN and HISS"}, "the_hole's_capture_is": {"not inverted": "HSE06, DD-r²SCAN and HISS"}, "range_of_λ_among_the_hybrids_as_percent_of_its_mean": 22}, "atoms_in_HSE06": {"orbital_that_takes_the_carrier": "By Löwdin's projections at x = 0.5 and one k-point, which can make like atoms differ, it has 53% on O13 (mostly p), 9% on O15 (mostly p), 8% on O14 (mostly p) and 5% on O17 (mostly p), and 8% on the half of the atoms that is furthest from the defect.", "bonds_and_near_distances_that_change_most_Å_from_+1_to_0": ["Hf2–O13 2.162 → 2.010", "O19–Hf2 2.119 → 2.249", "Hf1–O13 2.139 → 2.023", "O13–Lu1 2.328 → 2.225", "Hf1–O16 2.099 → 2.195", "Hf1–O18 2.167 → 2.256"], "columns": "atom | place at x = 0, in Å from the defect's middle | move to x = 1, in Å | moments at x = 0 and 1, in μB | Bader charges likewise", "nearest_atoms": ["Nb1 | 1.43 1.35 -0.20 | 0.00 0.00 -0.01 | 0.00 0.00 | 2.94 2.94", "Lu1 | -1.43 -1.35 0.20 | -0.01 0.03 0.04 | 0.01 0.00 | 2.25 2.24", "O1 | -0.14 0.33 -0.43 | 0.01 0.00 -0.04 | 0.02 0.00 | -1.25 -1.25", "O2 | 0.33 2.79 0.46 | 0.00 -0.01 0.01 | 0.00 0.00 | -1.28 -1.28", "O3 | 0.76 1.94 -2.05 | 0.00 0.01 -0.01 | 0.00 0.00 | -1.31 -1.32", "O4 | 2.97 2.40 -1.13 | 0.00 0.00 0.00 | 0.00 0.00 | -1.36 -1.36", "O5 | 2.08 -0.11 1.16 | 0.01 0.03 -0.02 | 0.01 0.00 | -1.36 -1.36", "O6 | 0.39 -2.40 0.57 | -0.01 0.01 -0.03 | 0.01 0.00 | -1.36 -1.36", "O7 | -2.14 -2.82 -1.24 | 0.00 0.01 0.01 | 0.00 0.00 | -1.41 -1.41", "O8 | 2.56 2.33 1.40 | 0.00 0.02 0.01 | 0.00 0.00 | -1.37 -1.38", "O9 | 2.52 -0.20 -1.40 | 0.00 -0.01 -0.01 | 0.00 0.00 | -1.39 -1.39", "O10 | -2.56 -2.86 1.46 | -0.02 -0.02 0.00 | 0.01 0.00 | -1.41 -1.41", "O11 | -3.00 -0.11 1.30 | -0.07 -0.01 -0.03 | 0.01 0.00 | -1.41 -1.41", "O12 | -2.55 -0.20 -1.43 | 0.00 0.01 -0.01 | 0.00 0.00 | -1.41 -1.41", "O13 | -0.59 -0.57 2.23 | -0.07 -0.03 -0.02 | 0.75 0.00 | -0.86 -1.36", "Hf1 | 1.16 -1.78 2.42 | -0.15 0.06 -0.01 | 0.00 0.00 | 2.75 2.76", "Hf2 | -1.97 0.96 2.89 | 0.10 -0.09 -0.04 | 0.00 0.00 | 2.77 2.76", "O14 | -0.18 -3.12 3.14 | 0.03 -0.10 -0.01 | 0.06 0.00 | -1.33 -1.36", "O15 | -0.15 1.90 3.06 | 0.00 0.08 0.07 | 0.07 0.00 | -1.33 -1.36", "O16 | 2.69 -2.84 1.44 | -0.04 0.03 0.00 | 0.00 0.00 | -1.40 -1.41", "O17 | -1.14 0.23 4.73 | 0.01 0.02 0.03 | 0.02 0.00 | -1.35 -1.36", "O18 | 2.18 -2.78 4.04 | -0.03 0.02 0.01 | 0.00 0.00 | -1.41 -1.41", "O19 | -2.96 2.43 4.05 | 0.00 0.00 0.00 | 0.00 0.00 | -1.40 -1.41"]}, "curves_in_HSE06": {"columns": "x | Q in u½Å | the cell's energy in eV above its own minimum, of Lu_Hf–Nb_Hf(+1) | of Lu_Hf–Nb_Hf(0). Brackets mark a point that the curve leaves out, as one charge's electrons are changing their state there or before it, and a dash one that wasn't obtained.", "points": ["-1.72 | -5.77 | 2.606 | 6.761", "-1.28 | -4.28 | 1.405 | 4.790", "-0.85 | -2.84 | 0.609 | 3.207", "-0.44 | -1.48 | 0.161 | 1.987", "0.00 | 0.00 | 0.000 | 0.977", "0.25 | 0.84 | 0.046 | 0.557", "0.50 | 1.68 | 0.167 | 0.251", "0.75 | 2.52 | (0.295) | 0.064", "1.00 | 3.35 | (0.333) | 0.000", "1.37 | 4.60 | (0.481) | 0.148", "1.74 | 5.85 | (0.920) | 0.612", "2.11 | 7.09 | (1.693) | 1.413", "2.49 | 8.36 | (2.864) | 2.616"]}, "host_crystal": {"primitive_cell_Å": ["5.1136 0.0000 -0.0068", "0.0000 5.1816 0.0000", "-0.8647 0.0000 5.2237"], "supercell_matrix": [[-1, 2, -1], [1, 2, 1], [2, -1, -1]], "nearest_image_Å": 12.4, "means_over_directions_in_r²SCAN": {"optical_permittivity": 4.55, "static_permittivity": 17.6, "mean_longitudinal_optical_phonon_meV": 83}, "masses_of_one_band_and_valley_in_HSE06": {"electron": {"density_of_states": 1.6, "harmonic_mean": 1.3}, "hole": {"density_of_states": 3.1, "harmonic_mean": 2.7}}}, "notes_on_the_results": {"notes_with_values_in_HSE06_unless_they_name_another_method": ["In DD-r²SCAN the carrier changes its orbital on the defect between the minima. The curves keep to one orbital, so barriers beyond that change are less sure.", "In r²SCAN a carrier spread over the cell on relaxing, so there are no values.", "With no defect, this host traps two holes in HSE06 as an O–O bond, and this level is little deeper than that, if at all. "]}, "run_times": ["HSE06 relaxation and search for lower electronic states in our DFT code, 3 runs (144 atoms): 29 to 47 s each on one H100.", "HSE06 in our DFT code: both charges' relaxations, the points of both curves, and the searches for lower electronic states (144 atoms): 291 s on one H100.", "HSE06 relaxation of the perfect supercell, and band edges in the primitive cell, in our DFT code (144 atoms): 19 s on one H200.", "HSE06 electron–phonon couplings with the band edges in our DFT code (144 atoms): 136 s on one H100.", "DD-r²SCAN in our DFT code: both charges' relaxations, the points of both curves, and the searches for lower electronic states (144 atoms): 349 s on one H100.", "DD-r²SCAN relaxation of the perfect supercell, and band edges in the primitive cell, in our DFT code (144 atoms): 17 s on one H200.", "HISS in our DFT code: both charges' relaxations, the points of both curves, and the searches for lower electronic states (144 atoms): 329 s on one H100.", "HISS relaxation of the perfect supercell, and band edges in the primitive cell, in our DFT code (144 atoms): 49 s on one H200.", "r²SCAN in our DFT code: both charges' relaxations, the points of both curves, and the searches for lower electronic states (144 atoms): 1,133 s on 32 vCPUs (AMD EPYC 9755).", "r²SCAN relaxation of the perfect supercell, and band edges in the primitive cell, in our DFT code (144 atoms): 20 s on 32 vCPUs (AMD EPYC)."]}